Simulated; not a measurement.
{"step": "Si–H + H on an anion → bare Si + H₂, in a cell of charge +1", "site": "a dangling bond on Si, backed by three C", "place": "0.8 Å into the 4H-SiC from interface 2, 4H-SiC(11-20) under SiO₂", "stack": "SiO₂ on 4H-SiC(11-20)", "series": ["H that takes the H off one passivated site (at H164, a dangling bond on Si, backed by three C) in a stack of SiO₂ on 4H-SiC(11-20), by that H", "the step X–H + H on an anion → bare X + H₂, in a cell of charge +1 (X is the site's own atom), at the dangling bonds in a stack of SiO₂ on 4H-SiC(11-20)"], "model": "The clean cell has 247 atoms and is 10.7 × 10.1 Å in the plane. It repeats 15 Å of 4H-SiC and 11 Å of amorphous SiO₂, with no vacuum. In the plane the 4H-SiC has r²SCAN's lattice constant (a = 3.078 Å). The film is one small, fully bonded network of about 2.2 g/cm³, which stands in for the glass. Interface 1 has seven Si–O, four C–Si and three C–O bonds to the film. Interface 2 has seven Si–O, five C–Si and two C–O bonds to the film. The cell is one of 48 networks that were annealed by switching bonds under a model of springs, with four H atoms on chosen sorts of site. The learned potential PET-MAD relaxed the lowest, and r²SCAN chose among eight for a low energy, a clean gap, a small field in the channel and a usual density. The cell was aged until 47 anneals and pushes with PET-MAD proposed nothing that r²SCAN put 0.01 eV lower. r²SCAN then relaxed its atoms and its period. A real interface has many local structures, and this is only one.", "method": "Plane-wave PAW DFT in our DFT code, with waves that fade out about a cutoff of 510 eV and end at 561, the one k-point (¼, ¼, ¼) and 0.01 eV of Gaussian smearing. A model of springs sketched routes for this step, with its possible partners and the sides from which they meet. A learned potential followed those, and proposed 4 routes. The meta-GGA r²SCAN took a single point at each one's top, and relaxed the ends of each, with all atoms free in a fixed lattice. It ran a climbing-image nudged elastic band of five inner images on 2 of them, and the one with about the lowest top is given, with a preference for the named bonds and for low ends. The screened hybrid HSE06 then relaxed that route's ends and band again. The values in the double range-separated hybrid HISS are single points on HSE06's structures. A charge's periodic images are removed by this study's own solution of Komsa and Pasquarello's model for layered dielectrics. A band edge is the bulk's in the same functional, lined up by the potential in its layer. Every functional's start, top and end were solved with a search for lower electronic states. This is one step at one site of one model, and another mechanism can be lower. The energies have no vibrations, tunnelling or temperature.", "known_errors": "Against 10 measured activation energies of H₂'s reaction with dangling bonds and of the H's loss, with zero-point terms, HSE06 was 0.35 eV off on average (16% of their size). That missed our marks, but beat predicting no change between like cases. The others' mean misses were: HISS 0.36 eV (17%), r²SCAN 0.39 eV (18%). At the Si and Ge of a channel, its barriers counted from H₂ in the gas were on average 0.33 eV too low (21%), and its energies to free an H atom 0.48 eV too high (18%). Some of the measured barriers count from H₂ dissolved in the oxide, which could move that first error by 0.1 eV (6%) either way. Those are all in Si, SiGe, SiC or SiO₂, and no other material's, passivant's or step's energy was checked. In 162 cases drawn at random, a wider search from another seed found a top over 0.1 eV lower in r²SCAN for 11, by up to 1.05 eV (65% of its barrier). In 124 cases, VASP's r²SCAN barrier on the same structures differed by 0.01 eV on average (0.9%). A site alone was relaxed once from the clean stack's structure, with no search for lower forms. ", "notes": ["In HSE06 and r²SCAN the end's H₂ is stretched, so it is bound to the site and not free."], "conventions": "The reaction energy is the end's less the start's. Each is this route's own local minimum, with the reactants or the products side by side, and their lowest form can lie well under it. Atoms keep their numbers in the clean stack, but for added ones and the site's own H, which follow those, and z runs across the layers. Each near atom is given in one periodic image, so a bond may cross the cell's edge. An IAO charge is an atom's charge in our DFT code's intrinsic atomic orbitals. This thin cell's gap is wider than the bulk's, so it can hold a carrier on atoms that it would leave in a thick layer.", "bonds_in_HSE06": {"broken": ["Si9–H248", "O200–H249"], "formed": ["Si9–H249", "H248–H249"]}, "barrier_eV": {"HSE06": 1.02, "HISS": 1.14, "r²SCAN": 0.95}, "reverse_barrier_eV": {"HSE06": 0.14, "HISS": 0.19, "r²SCAN": 0.14}, "reaction_energy_eV": {"HSE06": 0.88, "HISS": 0.96, "r²SCAN": 0.81}, "eV over the neutral dangling bond alone, H₂ in the gas and a hole at the valence edge of 4H-SiC": {"start": {"HSE06": -2.3, "HISS": -2.72, "r²SCAN": -1.78}, "top": {"HSE06": -1.28, "HISS": -1.58, "r²SCAN": -0.83}, "end": {"HSE06": -1.42, "HISS": -1.77, "r²SCAN": -0.97}}, "agreement_of_the_functionals": {"spread_of_the_barrier": "0.19 eV, or 19% of HSE06's barrier", "all_give_the_reaction_energy_one_sign": true}, "paths": {"HSE06": {"distance_along_it_angstrom": [0.0, 0.47, 0.94, 1.35, 1.83, 2.32, 2.78], "uncorrected_energy_eV": [0.0, 0.02, 0.16, 0.46, 1.05, 0.95, 0.91], "lengths_angstrom": {"Si9–H248": [1.47, 1.46, 1.47, 1.49, 1.65, 1.78, 1.83], "Si9–H249": [3.25, 2.95, 2.54, 2.18, 1.91, 1.84, 1.8], "O200–H249": [0.97, 0.97, 0.98, 1.01, 1.46, 1.91, 2.24], "H248–H249": [2.51, 2.21, 1.78, 1.39, 0.89, 0.79, 0.79]}}, "r²SCAN": {"distance_along_it_angstrom": [0.0, 0.47, 0.9, 1.36, 1.83, 2.41, 2.94], "uncorrected_energy_eV": [0.0, 0.02, 0.15, 0.48, 0.97, 0.87, 0.84], "lengths_angstrom": {"Si9–H248": [1.46, 1.47, 1.47, 1.5, 1.65, 1.79, 1.88], "Si9–H249": [3.23, 2.96, 2.58, 2.18, 1.93, 1.83, 1.77], "O200–H249": [0.97, 0.98, 0.98, 1.03, 1.47, 1.99, 2.36], "H248–H249": [2.49, 2.21, 1.81, 1.37, 0.89, 0.79, 0.8]}}}, "hydrogen's_vibrations_in_r²SCAN": {"moving_atoms_with_all_others_held": ["H248", "H249"], "harmonic_modes_per_cm": {"start": [399, 836, 889, 1047, 2326, 3503], "top": ["386i", 784, 1159, 1202, 1559, 2403], "end": [270, 652, 743, 982, 1160, 3557]}, "zero_point_energy_to_add_eV": {"barrier": {"H": -0.117, "D": -0.083}, "reverse_barrier": {"H": -0.016, "D": -0.011}, "reaction_energy": {"H": -0.101, "D": -0.072}}}, "rates": {"about": "Estimates as (kT/h) exp(−barrier/kT), with any zero-point term above, and with no entropy or tunnelling. They are for atoms that already lie as at that end, so the supply of a reactant isn't in them. A barrier under 0.15 eV has none, nor has a path with no top between its ends, or an end that is held or that lies over a dip. The isotope ratio is from the harmonic partition functions of the modes above. An error of 0.1 eV is a factor of 18 at 125 °C, and of 6 at 400 °C.", "forward at 125 °C": {"log10_per_second": {"HSE06": 1.5, "HISS": 0.0, "r²SCAN": 2.4}, "spread_in_decades": 2.4, "rate_over_that_with_D_for_every_moving_H": 3.3}, "forward at 400 °C": {"log10_per_second": {"HSE06": 6.4, "HISS": 5.5, "r²SCAN": 6.9}, "spread_in_decades": 1.4, "rate_over_that_with_D_for_every_moving_H": 2.3}, "reverse at 125 °C": {"log10_per_second": {"HISS": 10.7}, "rate_over_that_with_D_for_every_moving_H": 1.6}, "reverse at 400 °C": {"log10_per_second": {"HISS": 11.8}, "rate_over_that_with_D_for_every_moving_H": 1.6}}, "electrons_in_HSE06": {"gap of 4H-SiC, eV": 3.13, "start": {"iao_charges": {"H248": -0.13, "H249": 0.44, "Si9": 0.91, "O200": -0.71}}, "top": {"iao_charges": {"H248": -0.04, "H249": 0.24, "Si9": 1.08, "O200": -0.82}}, "end": {"iao_charges": {"H248": 0.13, "H249": 0.09, "Si9": 1.11, "O200": -0.9}, "localised orbitals over the valence edge of 4H-SiC": [{"eV": 3.14, "spin": "both", "filling": 0.0, "largest_shares": {"Si9": 0.16, "Si29": 0.06, "Si23": 0.05, "Si41": 0.05}}]}}, "ends_in_HSE06": {"start": [{"atom": "H248", "bonds_angstrom": {"Si9": 1.466}}, {"atom": "H249", "bonds_angstrom": {"O200": 0.971}}, {"atom": "Si9", "bonds_angstrom": {"H248": 1.466, "C28": 1.839, "C10": 1.874, "C16": 1.897}, "bond_angles_degrees": [105.9, 107.0, 108.1, 109.0, 111.2, 115.3]}, {"atom": "O200", "bonds_angstrom": {"H249": 0.971, "Si180": 1.744, "Si166": 1.834}, "bond_angles_degrees": [109.9, 116.7, 126.8]}], "end": [{"atom": "H248", "bonds_angstrom": {"H249": 0.789}}, {"atom": "H249", "bonds_angstrom": {"H248": 0.789, "Si9": 1.802}, "bond_angles_degrees": [79.8]}, {"atom": "Si9", "bonds_angstrom": {"H249": 1.802, "C28": 1.804, "C10": 1.821, "C16": 1.83}, "bond_angles_degrees": [90.5, 100.6, 109.2, 114.7, 115.1, 120.6]}, {"atom": "O200", "bonds_angstrom": {"Si180": 1.645, "Si166": 1.667}, "bond_angles_degrees": [112.2]}]}, "near_atoms_in_HSE06_angstrom": {"start": {"H249": [0.34, 0.72, -1.31], "H248": [-0.46, -0.75, 0.56], "O200": [1.12, 0.94, -0.78], "Si9": [0.27, -0.34, 1.76], "Si166": [2.24, -0.45, -0.33], "O224": [-1.93, -0.72, -1.11], "C10": [0.27, 1.54, 1.78], "Si180": [1.25, 2.21, 0.41], "O208": [1.52, -1.59, -1.19], "O222": [-2.18, 1.43, 0.37], "C16": [2.05, -0.95, 1.52], "Si165": [-2.87, 0.0, -0.03], "O214": [-0.04, -3.25, 0.24], "Si178": [0.66, -2.99, -1.22], "C28": [-0.61, -1.02, 3.22], "O195": [-0.58, -0.37, -3.28], "O239": [2.82, 1.92, 0.51], "O193": [3.54, 0.1, -1.1], "C8": [-3.24, -0.99, 1.55], "O226": [0.94, 3.8, 0.32], "C14": [0.34, -3.6, 1.59], "Si21": [-2.38, -0.39, 3.16], "Si23": [1.18, 2.17, 3.29], "O225": [-0.85, 2.7, -2.99], "O246": [1.24, 1.27, -3.83], "Si29": [2.97, -0.33, 3.13], "O232": [1.57, 3.4, -2.45], "Si41": [0.28, -0.38, 4.76]}, "top, those over 0.1 Å from the start": {"H249": [0.0, 0.0, 0.0], "H248": [-0.43, -0.64, 0.45], "O200": [1.02, 0.83, -0.64], "Si9": [0.37, -0.27, 1.85], "O214": [-0.03, -3.15, 0.26], "O195": [-0.69, -0.4, -3.4]}, "end, those over 0.1 Å from the start": {"H249": [-0.44, -0.45, 0.32], "H248": [-0.42, -1.2, 0.55], "O200": [1.05, 0.88, -0.69], "Si9": [0.4, -0.27, 1.9], "Si166": [2.15, -0.34, -0.42], "O214": [-0.03, -3.1, 0.27], "O195": [-0.69, -0.4, -3.41]}}, "other_routes_in_r²SCAN": ["Its top lies 0.13 eV under the given one's, and in it Si9–H248 doesn't change as named.", "Its end relaxed to quite another structure."], "run_times": ["r²SCAN relaxation in our DFT code (247 atoms): 31 s on 16 vCPUs (AMD EPYC).", "r²SCAN single point with a search for lower states in our DFT code, 5 runs (246 to 248 atoms): 78 to 320 s each on 16 vCPUs (AMD EPYC, Intel Xeon).", "sketches of the reaction's routes from a model of springs: 6 s on 2 vCPUs (AMD EPYC).", "searches for saddles and their ends with a learned potential, and not DFT (248 atoms): 48 s on one shared H100.", "r²SCAN single point in our DFT code, 4 runs (248 atoms): 59 to 113 s each on 16 vCPUs (Intel Xeon).", "r²SCAN relaxation of a reaction's end in our DFT code, 9 runs (246 to 248 atoms): 64 to 201 s each on 16 vCPUs (AMD EPYC, Intel Xeon).", "r²SCAN elastic band in our DFT code, 2 runs (248 atoms): 798 to 1,128 s each on 16 vCPUs (Intel Xeon).", "HSE06 relaxation in our DFT code (247 atoms): 183 s on 16 vCPUs (AMD EPYC).", "HSE06 single point with a search for lower states in our DFT code, 2 runs (246 to 247 atoms): 23 to 29 s each on one H200.", "HSE06 relaxation of a reaction's end in our DFT code, 2 runs (248 atoms): 427 to 430 s each on 16 vCPUs (Intel Xeon).", "HSE06 elastic band in our DFT code (248 atoms): 3,132 s on 16 vCPUs (Intel Xeon).", "HSE06 single point with a search for lower states in our DFT code, 3 runs (248 atoms): 1,139 to 1,319 s each on 16 vCPUs (Intel Xeon, Intel Xeon 6975P-C).", "HSE06 relaxation of a reaction's end in our DFT code (246 atoms): 13 s on one H200.", "HISS single point with a search for lower states in our DFT code, 3 runs (248 atoms): 618 to 2,196 s each on 16 vCPUs (AMD EPYC 9R45, Intel Xeon).", "HISS single point with a search for lower states in our DFT code, 2 runs (246 to 247 atoms): 38 to 47 s each on one H200.", "r²SCAN displacements of hydrogen in our DFT code, 3 runs (248 atoms): 270 to 481 s each on 16 vCPUs (Intel Xeon)."]}